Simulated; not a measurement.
{"formula": "InSn5Se6", "space_group": "C2/m", "property": "optical response and colour of a metal", "method": {"name": "r²SCAN+rVV10", "program": "dft", "known_error": "In our tests on 21 metals, its reflectance near 633 nm missed the measured one by 4 percentage points in the median, but by 19 to 28 in copper, TiN and AuAl₂, and in an earlier test by 38 in VN."}, "notes": ["The spectrum is that of independent particles, without local fields or spin–orbit coupling. The free electrons' damping isn't calculated, but taken as 0.1 eV. The transitions between bands are smeared by 0.1 eV, and their lifetimes, which would smooth peaks and dips, are left out.", "A reflectance is a flat surface's at normal incidence, and the colour is that of its mirror reflection in daylight. They and ε are means over polarisations. The film is free-standing and has that mean ε, and the sunlight is AM1.5G. The sphere is far smaller than the wavelength, and a value for a range is a mean over photon energy.", "The lowest plasmon is taken as the first energy at which ε₁ rises through zero with an ε₂ under 2, or under 5 if that zero is sharp. The strongest peak of energy loss can lie far higher. Over 8 eV ε₁ often grazes zero, so the plasmon can be many eV wide, and another zero could have counted. Its energy hasn't been tested against measurement."], "values": {"unscreened_plasma_energy_of_free_electrons_eV": 2.83, "least_unscreened_plasma_energy_over_polarisations_eV": 2.66, "polarisation_of_plasmon_and_onset": "in the direction in which the crystal conducts best", "lowest_plasmon_eV": 15.4, "interband_onset_eV": null, "reflectance_percent": {"450 nm": 66, "550 nm": 59, "633 nm": 56, "650 nm": 55}, "permittivity_at_633_nm": {"ε1": 16, "ε2": 31}, "interband_ε2": {"0.5 eV": 35, "0.75 eV": 21, "1 eV": 14, "1.25 eV": 19, "1.5 eV": 23, "2 eV": 32, "3 eV": 18, "5 eV": 4.7}, "colour_CIELAB": {"L*": 81, "a*": 0, "b*": -5, "C*": 5}, "sunlight_absorbed_by_an_opaque_piece_percent": 45, "daylight_through_a_10_nm_film_percent": 12, "width_of_hyperbolic_range_eV": 0.0, "absorption_of_a_small_sphere_in_water_um2_per_um3": {"400 to 700 nm": 9.0, "700 to 1350 nm": 3.1}, "mean_interband_ε2_from_800_to_2500_nm": 23}, "structure": {"cell": {"a": 7.295, "b": 12.661, "c": 7.298, "beta": 109.34}, "sites": [["In", "2a", 0, 0, 0], ["Sn", "2d", 0, 0.5, 0.5], ["Sn", "4g", 0, 0.3343, 0], ["Sn", "4h", 0, 0.1691, 0.5], ["Se", "4i", 0.2495, 0, 0.7508], ["Se", "8j", 0.2505, 0.3337, 0.7501]], "relaxed_in": "r²SCAN+rVV10", "starting_structure": "a calculated one from the Alexandria database"}, "ground_state": {"method": "r²SCAN+rVV10", "program": "dft", "energy_above_hull_meV_per_atom": 63, "magnetic_order": "none"}, "notes_on_the_results": {"notes": ["The free electrons' plasma energy is 2.83 eV (3.1 at 34° from c, 2.7 at 53° from a and 2.7 along b). The plasmon is given for light polarised in the direction in which the crystal conducts best. That polarisation's ε₁ first rises through zero at 0.40 eV, but with an ε₂ of 23 that is too damped to count as a plasmon. The lowest zero that is sharp, or has little loss, is the plasmon at 15.40 eV.", "Up to 8 eV, the mean ε₂ of the transitions between bands has local peaks of 43 at 0.6 eV, 34 at 2.2 eV and 5.2 at 7.4 eV. For light polarised in the direction in which the crystal conducts best, the ε₂ of the transitions between bands is already over 1 at 0.3 eV, the lowest energy that is looked at, so no onset is given. A clear window, in which it stays under 1 just above the plasmon, is looked for only where the plasmon lies under 5 eV.", "The absorption of a small sphere of it in water has no strong, clear peak between 0.5 and 5 eV, but rises to 107 μm² per μm³ by 5 eV. The sphere's plasmon needs ε₁ near −3.5 and a small ε₂.", "From 0.63 eV to 0.81 eV, ε₁ is negative for one polarisation and positive for another, and that is the widest of several such stretches. But to count as hyperbolic it has to be larger in size than ε₂ in both, and no such range is 0.05 eV wide. Within that stretch it comes nearest at 0.75 eV, where ε is −5.5 + 26i at 29° from a and 5.6 + 23i at 48° from c."]}, "run_times": {"this_property": ["r²SCAN+rVV10 single point with independent-particle optics (12 atoms, 192 k-points, 178 bands, k·p interpolation between the k-points): 75 s on 16 vCPUs (AMD EPYC)."]}}